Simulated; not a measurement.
{"formula": "Th2Pt4BeSi3", "space_group": "P-4m2", "property": "electric field gradients and quadrupole couplings", "method": {"name": "r²SCAN", "program": "dft", "known_error": "These runs use's own PAW data, which differ from the ground state's."}, "notes": ["The gradients are for atoms at rest. Vzz is the tensor's principal value of largest size. A coupling is the size of eQVzz/h, for the isotope's tabulated quadrupole moment Q (Stone, IAEA, INDC(NDS)-0833, 2021). A site's number counts its element's sites in the structure's order.", "Spin–orbit coupling is left out, which can move the gradients at and beside Th and Pt. In our tests it moved some heavy elements' by next to nothing, and Bi's in Bi₂Se₃ by over half."], "caution": "Some of these results are doubtful; see the notes after them.", "values": {"sites": {"Th": {"Vzz_1e21_V_per_m2": 10.4, "asymmetry": 0.43, "isotope": "229Th", "quadrupole_coupling_size_MHz": 781, "highest_NQR_line_MHz": 226}, "Pt1": {"Vzz_1e21_V_per_m2": -19.7, "asymmetry": 0.0, "Vzz_axis": "along c"}, "Pt2": {"Vzz_1e21_V_per_m2": -16.1, "asymmetry": 0.0, "Vzz_axis": "along c"}, "Pt3": {"Vzz_1e21_V_per_m2": -10.9, "asymmetry": 0.67, "Vzz_axis": "at right angles to c"}, "Be": {"Vzz_1e21_V_per_m2": -0.1, "asymmetry": 0.0, "isotope": "9Be", "quadrupole_coupling_size_MHz": 0.125, "highest_NQR_line_MHz": 0.063}, "Si1": {"Vzz_1e21_V_per_m2": -1.02, "asymmetry": 0.0}, "Si2": {"Vzz_1e21_V_per_m2": -0.18, "asymmetry": 0.09}}}, "structure": {"cell": {"a": 4.216, "c": 9.855}, "sites": [["Th", "2g", 0, 0.5, 0.2562], ["Pt", "1a", 0, 0, 0], ["Pt", "1b", 0.5, 0.5, 0], ["Pt", "2g", 0, 0.5, 0.6209], ["Be", "1c", 0.5, 0.5, 0.5], ["Si", "1d", 0, 0, 0.5], ["Si", "2g", 0, 0.5, 0.8657]], "relaxed_in": "r²SCAN", "starting_structure": "a calculated one from the Alexandria database"}, "ground_state": {"method": "r²SCAN", "program": "dft", "energy_above_hull_meV_per_atom": 1, "magnetic_order": "none"}, "notes_on_the_results": {"notes": ["By Löwdin's projections in the DFT code, Pt1's d orbitals hold 8.94 electrons, and dxy + dx²−y² − (dxz + dyz)/2 − dz² is +0.05, with z along the axis of Vzz; Pt2's d orbitals hold 8.93 electrons, and dxy + dx²−y² − (dxz + dyz)/2 − dz² is +0.04, with z along the axis of Vzz; Pt3's d orbitals hold 8.87 electrons, and dxy + dx²−y² − (dxz + dyz)/2 − dz² is +0.04, with z along the axis of Vzz. These counts move charge from anions to cations, so they compare only between sites with like neighbours, and to about 0.03 electron. A positive imbalance makes Vzz more positive, but uneven p orbitals, which aren't counted, often outweigh it.", "The gradient at Pt1, Pt2 and Pt3 is what is left of large parts that cancel.", "At Th, Be, Si1 and Si2, a coarser mesh of k-points may change the gradient by up to a quarter, or by 0.04 × 10²¹ V/m² where it is small.", "We haven't compared a gradient at Th, Pt1, Pt2 and Pt3 with measurement, so the known error doesn't cover it."]}, "run_times": {"this_property": ["r²SCAN single point with electric field gradients (10 atoms, 2,250 k-points): 4.1 min on 4 vCPUs (Intel Xeon).", "r²SCAN single point with electric field gradients on a coarser k-mesh as a check (10 atoms, 1,152 k-points): 58 s on 4 vCPUs (Intel Xeon).", "r²SCAN single point (10 atoms, 486 k-points): 50 s on 4 vCPUs (Intel Xeon).", "Together these used 23 vCPU-minutes."]}}